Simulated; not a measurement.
{"material": "amorphous Si₆₅La₃₀B₅ oxynitride with 15% N", "nominal_atomic_percent": {"B": 1.85, "La": 11.12, "N": 9.44, "O": 53.49, "Si": 24.09}, "how_its_cells_were_made": "The learned potential PET-MAD-S 1.6 cooled 6 melts of about 100 atoms (starting temperature 4300 to 4500 K) at 120 K/ps, with its pressure corrected to DFT's, to 45% of their starting temperature, and then to 300 K in a few ps. VASP, in r²SCAN+rVV10 without spin, then relaxed each glass's atoms and volume at 0 K. Springs kept the hot anions from pairing. So fast a quench leaves more disorder than a real glass has, and the composition may really crystallise or unmix.", "cell": "Number 1 of 5. One cell's values scatter about the glass's.", "atoms_in_the_cell": {"B": 2, "La": 12, "N": 10, "O": 54, "Si": 24}, "structure": {"method": "A learned potential's quench, last relaxed in r²SCAN+rVV10 by our DFT code.", "cubic_cell_side_angstrom": 11.202, "positions_angstrom": {"B": [[4.98, 4.24, 5.4], [6.72, 1.92, 0.31]], "La": [[7.7, 2.65, 8.18], [3.75, 3.38, 1.9], [9.23, 5.67, 10.36], [3.61, 9.97, 5.2], [0.51, 2.93, 7.54], [5.69, 7.24, 5.38], [7.56, 9.79, 1.08], [0.05, 4.18, 2.34], [2.63, 0.76, 9.53], [7.44, 10.9, 5.46], [11.08, 0.32, 3.59], [4.76, 8.32, 9.01]], "N": [[2.84, 1.17, 5.04], [8.93, 7.66, 9.02], [10.88, 7.96, 5.93], [5.87, 3.0, 0.64], [1.67, 6.63, 5.31], [7.41, 9.89, 9.79], [8.51, 3.56, 6.0], [10.11, 10.71, 5.82], [2.47, 7.17, 10.16], [10.05, 9.89, 8.19]], "O": [[3.3, 5.42, 8.18], [2.29, 7.89, 1.6], [4.08, 5.4, 5.26], [5.66, 10.83, 1.06], [9.57, 4.31, 8.31], [10.67, 3.97, 0.09], [1.54, 2.49, 3.11], [7.43, 2.78, 3.56], [7.31, 4.41, 9.94], [5.42, 0.75, 5.35], [7.16, 7.45, 0.19], [4.13, 8.59, 6.93], [1.98, 3.9, 5.41], [8.92, 5.15, 1.43], [4.84, 10.73, 9.26], [5.26, 5.55, 0.19], [1.13, 9.43, 11.03], [2.94, 2.72, 8.11], [9.77, 1.5, 7.85], [7.75, 1.47, 1.13], [1.94, 3.87, 0.64], [6.39, 7.34, 7.76], [6.06, 9.31, 4.69], [10.8, 5.18, 6.28], [10.66, 9.38, 1.97], [8.31, 8.68, 6.53], [8.44, 0.24, 3.24], [6.7, 1.35, 10.2], [5.03, 3.81, 6.8], [0.1, 7.14, 3.3], [0.29, 1.99, 5.33], [4.54, 1.23, 2.89], [0.96, 6.72, 8.0], [4.57, 3.22, 4.42], [8.52, 5.3, 3.94], [3.36, 0.97, 0.6], [9.85, 2.35, 2.72], [8.37, 6.15, 6.76], [9.72, 9.72, 10.89], [4.87, 7.95, 1.3], [3.87, 7.89, 3.8], [4.91, 3.77, 9.41], [0.01, 7.17, 0.65], [0.93, 2.23, 9.89], [6.28, 4.74, 4.98], [3.56, 10.05, 2.37], [1.37, 9.39, 4.25], [2.44, 5.1, 3.11], [1.14, 4.74, 9.47], [6.58, 6.29, 2.45], [0.07, 0.43, 1.06], [6.89, 0.5, 7.8], [0.94, 0.46, 7.76], [8.93, 7.53, 2.36]], "Si": [[10.57, 0.15, 7.42], [11.06, 10.18, 0.54], [9.28, 4.82, 6.79], [4.38, 1.61, 4.53], [4.27, 0.16, 1.65], [8.2, 6.03, 2.52], [0.9, 3.62, 10.66], [10.53, 7.77, 2.05], [9.0, 9.33, 9.4], [1.55, 7.85, 0.16], [6.44, 11.16, 9.27], [2.55, 5.3, 4.69], [0.8, 7.94, 4.59], [5.88, 4.17, 10.66], [5.97, 6.79, 0.99], [8.36, 1.77, 2.64], [3.65, 8.4, 2.31], [1.74, 2.38, 4.73], [9.91, 9.21, 6.58], [0.46, 6.56, 6.5], [2.03, 6.04, 9.03], [8.0, 7.45, 7.67], [7.7, 4.01, 4.63], [4.0, 3.92, 8.07]]}}, "density": {"method": "The volume that VASP's r²SCAN+rVV10 gave after the learned potential's quench.", "known_error": "It was 4% from the measured density (root mean square) in 45 oxide glasses and dense films.", "g_per_cm3": 3.98}, "thermal_conductivity": {"method": "Calculated by the harmonic theory of Allen and Feldman, in r²SCAN+rVV10 without spin, by our plane-wave PAW DFT code. That relaxed the cell's atoms again at its volume, to 0.003 eV/Å, and found its force constants by perturbation theory, at 500 eV and Γ. They were interpolated to 4×4×4 wavevectors, with the long-ranged forces of the Born charges. A mode's diffusivity sums its couplings to the others by the heat flux, and we gave that sum's delta function a Gaussian's standard deviation of 1.3 meV, which is four spacings of the lower half of the modes. The modes have Bose–Einstein statistics, and the structure is frozen at every temperature. Anharmonicity, the long free paths of sound waves, any electrons' heat and a film's interfaces are left out.", "known_error": "It usually reads low, and it failed its check on films. For about 55 bulk oxide glasses at room temperature, it gave a median 0.8 of the measured value, and 0.65 to 1.1 for eight in ten. About a quarter of those were measured as diffusivities, which we multiplied by our own heat capacities. For 19 oxide and nitride films the median was 0.8 too, but that range was 0.5 to 1.6, and it predicted the changes between one laboratory's films no better than assuming none. In–Zn and In–Ga–Zn oxides read 0.45 to 0.75, and no oxide of Hf or Zr could be checked. Other temperatures are nearly unchecked, and the cold values can be much lower still, as Si₃N₄'s was at 100 K.", "at_300_k_w_per_m_k": 0.705, "along_x_y_and_z_at_300_k_w_per_m_k": [0.684, 0.673, 0.757], "by_temperature_w_per_m_k": {"100 K": 0.35, "150 K": 0.486, "200 K": 0.583, "250 K": 0.653, "300 K": 0.705, "400 K": 0.776, "500 K": 0.819, "600 K": 0.848}}, "dielectric_response": {"method": "Perturbation theory in r²SCAN+rVV10 by our DFT code, on a shifted 2×2×2 mesh, with the ions' part from the harmonic modes at Γ. One soft mode can dominate that part in a cell.", "known_error": "These weren't themselves checked against measurements. In 356 oxide cells both constants were a median 2% above those of a method in VASP, whose static constant erred by about 25% against measured oxides. That one was 1.6 to 1.8 times too high for five of nine films with much La or Zr, and only 0.4 to 0.6 of the four highest measured constants, those of Nb₂O₅, SrTa₂O₆, LaLuO₃ and a bismuth borate.", "electronic_dielectric_constant": 3.18, "static_dielectric_constant": 10.5, "mean_born_charges_e": {"B": 2.58, "La": 3.97, "N": -2.28, "O": -1.99, "Si": 3.23}}, "notes_on_the_results": {"remarks": ["One melt gave no relaxation. The relaxation stalled."]}, "run_times": ["r²SCAN+rVV10 relaxation, perturbation theory with a field and Allen–Feldman sums in our DFT code (102 atoms): 455 s on 16 vCPUs (AMD EPYC)."]}